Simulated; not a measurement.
{"formula": "Ca(OH)2", "space_group": "P-3m1", "property": "the electronic and static permittivities, Born charges and optical vibrations at Γ", "method": {"name": "the dielectric response, starting from the crystal as relaxed in r²SCAN+D3", "program": "our DFT code", "run_in": "r²SCAN+D3", "as_run": ["Our DFT code calculated the response to a field and the vibrations at Γ by perturbation theory in r²SCAN+D3, for the relaxed crystal."], "by_quantity": ["birefringence: r²SCAN+D3, of the electrons alone, at long wavelengths; in size", "refractive index: r²SCAN+D3, of the electrons alone, at long wavelengths"], "in_general": "Perturbation theory gives the electronic permittivity and, except in most magnets, the Born charges. Where it can't take the ground state's functional, another stands in. Harmonic vibrations give the ions' part. Against measurements, r²SCAN's electronic permittivity was typically 5% off (HSE06's 2%), at worst 31% high or 66% low, and the top frequency 3%. Across 120 crystals, r²SCAN's static permittivity was typically 4% off below 20, and 21% above. Our DFT code gives the electrons' response and force constants. A repeat uses VASP. Our own scripts take slopes where runs give only forces or Berry phases, impose symmetry and sum rules, find the modes, and apply Gonze and Lee's formulas."}, "notes": ["Our DFT code calculated the response to a field and the vibrations at Γ by perturbation theory in r²SCAN+D3, for the relaxed crystal."], "structure": {"cell": {"a": 3.567, "c": 4.766}, "sites": [["Ca", "1a", 0, 0, 0], ["O", "2d", "1/3", "2/3", 0.24], ["H", "2d", "1/3", "2/3", 0.4419]], "relaxed_in": "r²SCAN+D3", "starting_structure": "a measured one from the Crystallography Open Database"}, "values": {"electronic_permittivity": 2.59, "static_permittivity": 9.1, "refractive_index": 1.609, "birefringence": 0.053, "lowest_optical_vibration_at_Γ_in_cm⁻¹": 260, "highest_vibration_at_Γ_without_the_longitudinal_shift_in_cm⁻¹": 3805, "highest_vibration_at_Γ_with_the_longitudinal_shift_in_cm⁻¹": 3818}, "notes_on_the_results": {"notes": ["Electronic permittivity ε∞, with the ions held: 2.65 in the plane of a and b and 2.48 along c, with a mean of 2.59. Well below the gap and above the vibrations, the mean gives a refractive index of 1.609, and the birefringence is 0.053, with the lower index for a field along c.", "Born charges in e, as means over directions: Ca +2.28, O −1.51, H +0.37.", "Static permittivity, with the ions free and the cell held: 11.5 in the plane of a and b and 4.27 along c, with a mean of 9.11. Of the 6.52 that the ions add to the mean, 5.46 comes from the vibration at 283 cm⁻¹ (kinetic energy 54% O, 33% Ca and 13% H) and 0.59 from that at 352 cm⁻¹ (51% O and 46% Ca). The polar vibrations' mean frequency, weighted by what each adds and taken over inverse squares, is 291 cm⁻¹.", "Optical vibrations at Γ, without the longitudinal shift, in cm⁻¹: 260 (×2), 283* (×2), 341* (×2), 352*, 380, 719 (×2), 3784, 3805*. Those marked * are infrared-active. The lowest one's kinetic energy is 99% O, and the highest one's 94% H. With the field that a long polar wave brings, the highest frequency in any direction is 3818 cm⁻¹."]}, "run_times": {"this_calculation": ["Our DFT code, r²SCAN+D3 DFPT Γ-point phonons, permittivity and Born charges with their ground state (5 atoms, 240 k-points): 19 s on 4 vCPUs (AMD EPYC)."]}}